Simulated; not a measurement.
{"formula": "Ba2Ca2BiSbSe", "space_group": "I4mm", "property": "lattice thermal conductivity", "of": {"temperature_K": 300}, "method": {"name": "harmonic phonons by finite displacements in r²SCAN+rVV10", "program": "Our DFT code for the forces and phonopy 4.13 for the interpolation, with our own scripts for the force constants and sums", "known_error": "In our tests of r²SCAN, 11 of 136 crystals with a measured structure had an imaginary mode, and in 7 crystals whose lowest mode was at 20i to 73i cm⁻¹, VASP's lay within 9 cm⁻¹ of it."}, "notes": ["Wavevectors q are in the reciprocal axes of the conventional cell.", "The vibrations are calculated without spin–orbit coupling, which can shift them with such heavy atoms.", "The remaining notes are on the crystal's structure and ground state.", "The ground state's two gaps alone don't show whether spin–orbit coupling has inverted the bands.", "Without spin–orbit coupling, the gap in r²SCAN+rVV10 of a compound of Pb, Bi or Po can be far wider than the real one, as it is in PbTe and Bi₂Te₃.", "With spin–orbit coupling a gap in r²SCAN+rVV10 is usually too narrow, unless the bands are inverted, so it needn't be nearer the real one than the gap without."], "values": {"conductivity_W_per_m_K": null}, "structure": {"cell": {"a": 5.356, "c": 18.148}, "sites": [["Ba", "2a", 0, 0, 0], ["Ba", "2a", 0, 0, 0.3531], ["Ca", "4b", 0, 0.5, 0.1739], ["Bi", "2a", 0, 0, 0.8029], ["Sb", "2a", 0, 0, 0.5504], ["Se", "2a", 0, 0, 0.1766]], "relaxed_in": "r²SCAN+rVV10", "starting_structure": "a calculated one from the Open Quantum Materials Database"}, "ground_state": {"method": "r²SCAN+rVV10", "program": "our DFT code", "energy_above_hull_meV_per_atom": 55, "magnetic_order": "none"}, "notes_on_the_results": {"notes": ["No conductivity was calculated, since the Boltzmann equation needs every phonon to be real.", "There are imaginary modes at 1 of the 4 wavevectors that were calculated. The lowest calculated mode is 68i cm⁻¹ at q = (1/2, 1/2, 0). It has 100% of its kinetic energy on Ca, and moves the atoms mostly perpendicular to c. Ca moves furthest. So the crystal would distort at 0 K, unless zero-point motion prevents it. Heat can make such a structure stable, which harmonic phonons can't show."]}, "run_times": {"this_property": ["Our DFT code, r²SCAN+rVV10 single point (7 atoms, 256 k-points): 14 s on 4 vCPUs (AMD EPYC).", "Our DFT code, r²SCAN+rVV10 single point, 39 runs: from 10 s (7 atoms, 256 k-points) to 81 s (14 atoms, 128 k-points) on 16 vCPUs, summing to 21 min.", "Our DFT code, r²SCAN DFPT permittivity and Born charges with their ground state (7 atoms, 100 k-points, 8×8×8 k-mesh for the density and further k-points of its own for the field's response): 59 s on 16 vCPUs (Intel Xeon).", "phonopy, phonon spectrum and thermal properties from given force constants (7 atoms): 2 s on 4 vCPUs (Intel Xeon).", "phonopy, phonon density of states from given force constants (7 atoms): 2 s on 4 vCPUs (Intel Xeon).", "Together these used 5.9 vCPU-hours."]}}